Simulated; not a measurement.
{"formula": "Cs3Pd2Br7", "space_group": "I4/mmm", "property": "effective masses", "method": {"name": "r²SCAN+rVV10 without spin–orbit coupling or phonons, as the bare bands' conductivity masses, averaged over each edge's carriers at 300 K", "program": "The DFT code and BoltzTraP2 26.3.1", "known_error": "We have no test on magnets, whose masses depend strongly on the functional."}, "notes": ["A carrier's mass is the harmonic mean over directions.", "The distance to the next band is the least at one k-point, among the states within 0.1 eV of the edge.", "The moments are held in their order, which a real crystal may have lost at 300 K. Another order, even of nearly the same energy, can halve or double a heavy mass.", "The remaining notes are on the crystal's structure and ground state.", "Without a U, the gap in r²SCAN+rVV10 of a compound with moments on an open d shell can be several times too narrow.", "r²SCAN+rVV10 can choose the wrong magnetic order, or give one to a crystal that really has none."], "caution": "Some of these results are doubtful; see the notes after them.", "values": {"electron_mass_mₑ": 1.3, "electron_masses_by_direction_mₑ": {"in the ab plane": 0.85, "along c": 40}, "electron_density_of_states_mass_mₑ": 1.8, "effective_density_of_conduction_states_at_300_K_per_cm3": 6.2e+19, "distance_to_the_next_conduction_band_of_its_spin_eV": 1.01, "hole_mass_mₑ": 0.25, "hole_masses_by_direction_mₑ": {"in the ab plane": 0.17, "along c": 19}, "hole_density_of_states_mass_mₑ": 1.7, "effective_density_of_valence_states_at_300_K_per_cm3": 5.4e+19, "distance_to_the_next_valence_band_of_its_spin_eV": 0.0}, "structure": {"cell": {"a": 5.271, "c": 27.795}, "sites": [["Cs", "2a", 0, 0, 0], ["Cs", "4e", 0, 0, 0.182], ["Pd", "4e", 0, 0, 0.4058], ["Br", "2b", 0, 0, 0.5], ["Br", "4e", 0, 0, 0.3114], ["Br", "8g", 0, 0.5, 0.0931]], "relaxed_in": "r²SCAN+rVV10", "starting_structure": "a calculated one from the Alexandria database"}, "ground_state": {"method": "r²SCAN+rVV10", "program": "dft", "energy_above_hull_meV_per_atom": 2, "magnetic_order": "antiferromagnetic"}, "notes_on_the_results": {"notes": ["The gap of these bands, 0.32 eV, is well under HSE06's, 1.23, so a light band's mass is probably too light.", "The magnetic cell is twice as large as the crystal's primitive cell. That folds the bands, so the next band can be the same one, brought from another wavevector.", "The interpolation failed our checks on a uniform k-mesh of 72 points, so these masses are from one of 216, with any finer points near the band edges."]}, "run_times": {"this_property": ["r²SCAN+rVV10 single point with band energies, 18 runs (24 atoms, 75 k-points, spin-polarised): from 26 s (bands at 1 k-point) to 4.5 min (bands at 320 k-points) on 16 vCPUs, summing to 39 min.", "BoltzTraP2, band interpolation and Boltzmann transport (24 atoms, 12 bands, 636 irreducible k-points): 8 s on 4 vCPUs (Intel Xeon).", "BoltzTraP2, band interpolation and Boltzmann transport (24 atoms, 12 bands, 1,791 irreducible k-points): 37 s on 32 vCPUs (AMD EPYC).", "Together these used 11 vCPU-hours."]}}